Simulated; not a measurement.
{"formula": "Ca2Mg3Pt2", "space_group": "C2/m", "property": "plasma frequency and Fermi velocity", "method": {"name": "r²SCAN", "program": "The DFT code and BoltzTraP2 26.3.1", "known_error": "In our tests on 28 metals, its plasma frequencies missed the measured ones by 13% in the median and were mostly too high, most of all in the magnets Fe and FeSn, at 1.7 and 2.6 times the measured."}, "notes": ["BoltzTraP2 interpolated the bands from 2871 irreducible k-points. The sums over the Fermi surface are at 300 K, without spin–orbit coupling. The plasma frequency is Drude's, unscreened. All electrons are taken to have one mean free path λ, which isn't calculated. Correlations that make electrons heavier are left out."], "values": {"plasma_frequency_eV": 4.48, "rms_fermi_velocity_1e5_m_per_s": 6.04, "resistivity_times_mean_free_path_1e-16_ohm_m2": 15.9, "lowest_plasma_frequency_eV": 4.03, "highest_plasma_frequency_eV": 4.73, "resistivity_times_mean_free_path_along_best_axis_1e-16_ohm_m2": 14.4, "resistivity_times_mean_free_path_along_worst_axis_1e-16_ohm_m2": 19.2}, "structure": {"cell": {"a": 10.523, "b": 4.239, "c": 7.614, "beta": 113.48}, "sites": [["Ca", "4i", 0.3539, 0, 0.2059], ["Mg", "2a", 0, 0, 0], ["Mg", "4i", 0.141, 0, 0.4374], ["Pt", "4i", 0.3552, 0, 0.7904]], "relaxed_in": "r²SCAN", "starting_structure": "a calculated one from the Alexandria database"}, "ground_state": {"method": "r²SCAN", "program": "dft", "energy_above_hull_meV_per_atom": 26, "magnetic_order": "none"}, "notes_on_the_results": {"notes": ["The plasma frequency is 4.73 eV at 12° from [101], 4.66 along b and 4.03 at 8° from [10−1], with a root mean square of 4.48. On their own k-mesh, these sums have 0.47 states per eV and atom at the Fermi level.", "The resistivity times λ is 14.4 × 10⁻¹⁶ Ω m² at 7° from [101], 15.0 along b and 19.2 at 12° from [10−1], with a harmonic mean of 15.9."]}, "run_times": {"this_property": ["r²SCAN single point with band energies, 8 runs (7 atoms, 288 k-points): from 9 s (bands at 134 k-points) to 23 s (bands at 1,435 k-points) on 16 vCPUs (AMD EPYC), summing to 2.2 min.", "BoltzTraP2, band interpolation and Boltzmann transport, 4 runs (7 atoms, 4 bands): from 8 s (134 irreducible k-points) to 60 s (2,871 irreducible k-points) on 4 vCPUs (AMD EPYC), summing to 86 s.", "Together these used 41 vCPU-minutes."]}}